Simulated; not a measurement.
{"subject": "A step of wet etching: the Zr–O bond of Zr(OH)F₂–OZr(OH)₃, attacked in water by H₂O₂, keeping its O–O bond, with 3 further water molecules", "context": "The cluster is a free molecule that stands for one site of ZrO₂, with no lattice to hold it. A metal starts with at most four neighbours here, fewer than it has in many solids, and so may react far more easily than its film. Its levels include its uptake of water, which is taken to be fast, so they aren't like for like with a nonmetal's. It can take up only the case's own few waters, which it shares with any second metal, so it may still have too few. The etchant is met in peroxide baths. Clusters and etchants are crossed systematically, so this needn't be a workable etch, and one step's rate isn't a film's etch rate.", "cluster_smiles": "[OH][Zr]([OH])([OH])[O:2][Zr:1]([OH])([F])[F]", "etchant_smiles": "[OH:3]O", "numbered_atoms": "1 is the centre, 2 leaves it, and 3 or an atom like it attacks. Protons on N, O, S and halogens are free to move, so the names are of the starting forms.", "total_charge": 0, "method": {"search": "A learned potential (OrbMol-v2), with a correction for the solvent that we fitted to DFT, searched at random for the complexes, intermediates and saddles, with protons passing directly or by way of the other molecules. It kept only paths on which the named etchant breaks the named bond, though a water may bind the centre too, and which leave the cluster's other bonds whole. So an attack by another of the molecules, on another bond or on a capping group may be faster. It also left out structures with a further bridge to a metal, which can be much lower. Most of that search ran on a quicker network that we taught to copy the potential, which then refined the lowest. A second search tried more of the waters on each metal, and other ways of sharing them and their protons, at the minima and saddles of the likelier paths, and a third did so again at those that then seemed to decide the barrier. DFT converged those that seemed clearly lower, and ωB97M-V chose among them. B3LYP-D4 binds each of a metal's ligands about 10 kJ/mol more weakly than ωB97M-V. That, and its liking for H₃O⁺, were then allowed for in choosing those forms, the paths and the side wells. All structures are closed shells, so no path by way of radicals, or of the solid's own electrons and holes, was searched.", "structures_and_vibrations": "B3LYP-D4 in PySCF, in a C-PCM continuum of water with SMD's radii (but at least 2 Å for metals), then converged the lowest candidates, followed each saddle downhill to both its ends by relaxations in short steps, and gave the vibrations, by differences of its forces. Its basis is def2-SVP on H to F, and def2-TZVP on heavier atoms without the main groups' f functions, with diffuse functions on N, chalcogens and halogens. Every structure, vibration and energy here is from DFT or beyond. ", "energies": "Final energies are single points by PySCF, in the def2-TZVPD basis with density fitting, in SMD's continuum of water at 25 °C, with SMD18's radii for Br and I and at least 2 Å for each metal. Elements past Kr have def2's scalar-relativistic core potentials, and there is no other relativity, no spin–orbit coupling and no counterpoise correction. The second continuum is C-PCM, with 1.2 times the van der Waals radii (1.32 Å for H, and at least 2.4 Å for metals) and no surface tensions. The values in a vacuum are on the same structures. There most ions with two or more negative charges don't bind their last electrons, which only the basis holds in. CCSD(T) is a composite estimate of its basis limit in a vacuum, with ωB97M-V's solvation energy added: Hartree–Fock in quadruple zeta, MP2's correlation extrapolated from triple and quadruple zeta (both by PySCF), and Psi4's DLPNO-CCSD(T) less its local MP2 in triple zeta, with its normal cut-offs, but for a tight one on pairs and looser ones on triples. The bases are jun-cc-pV(n+d)Z for H, B to F and Al to Cl, cc-pwCVnZ for the d block, and aug-cc-pwCVnZ less its highest diffuse shell for the heavier p block, with core potentials from Cu on. The d block's outer cores and the heavier p block's d shells are correlated, and other cores are frozen. On 14 small reactions of ours, the local approximation was 0.014 eV (0.6% of their mean size) from canonical CCSD(T) on average, and at most 0.04 eV (3%), and bound every complex a little too weakly.", "charges_and_bond_orders": "Charges, Wiberg's bond orders (both in intrinsic atomic orbitals) and frontier levels are ωB97M-V's in SMD. Atoms are numbered by their lines in that point's own structure, and angles are in degrees.", "free_energies": "A free energy adds to each method's energy the zero-point and thermal terms of a rigid rotor and harmonic oscillator, with Grimme's free-rotor entropy for soft modes, at 1 mol/L. Each state is the lowest arrangement that was found for it, with no symmetry number or entropy of conformers, so values are for one bond. Changes of conformer and of hydrogen bonds, the moves of protons away from an intermediate's centre or within the reactants' and products' complexes, and a metal's uptake of water are all taken to be fast.", "barriers_and_rates": "The barrier is the largest rise in free energy along the path, from the separate reactants, their complex, or any intermediate that is reached before that rise's top. B3LYP-D4, with estimated thermal terms, judges which minima off the path are so reached. But where such a minimum seemed deep enough to raise the barrier, and its way in lay within about 30 kJ/mol of that top, ωB97M-V at 25 °C settles it for all methods. Every method's barrier is along the path that is lowest by ωB97M-V, which needn't be its own lowest. Rates are Eyring's, with no tunnelling or recrossing. The continuum is that of pure water at 25 °C at every temperature, which is a rough stand-in for a hot or concentrated bath, and its own entropy is counted in the energy. Bringing molecules together costs a gas's entropy here, so a barrier from the separate reactants probably grows too fast with temperature, by roughly 15 kJ/mol in 100 K, and these rates give no reliable activation energy."}, "known_errors": "These calculations missed their check against measurements, in every method. On 31 measured rates of molecules in water, ωB97M-V's barriers are 13 kJ/mol (17%) off on average, which is over a hundredfold in rate. It orders 49 of 53 clearly different pairs of molecules' rates rightly, but its differences are about as far off as the measured ones are large. Against 19 etch rates of Si, Ge and their compounds, each taken as one site's barrier, it's 27 kJ/mol (30%) off, and orders only 16 of 21 clear pairs rightly, so it doesn't predict selectivities. Its 22 activation energies are 30 kJ/mol (51%) too low on average. No molecule tested an oxidation, fluoride's attack on Si, or any bond of Si or Ge but Si–O, and nothing tested HfO₂, ZrO₂, a low-k film or any III–V compound but AlN. For metals, ωB97M-V's barriers are 15 kJ/mol (29%) too low on average for eight exchanges on dissolved Al and Ga. Against nine etch rates of metals' oxides they are 44 (54%) too low, and order only 8 of 14 clear pairs rightly. In our own tests, three new searches in place of the one, with an earlier and less thorough way of following them up, moved 102 barriers by 4 kJ/mol (6%) on average, 13 of them by over 10, and by at most 26. Converging and vibrating the structures again in a triple-zeta basis on every atom moved 21 smaller cases' barriers by 1.2 kJ/mol (1.4%) on average, and by at most 4. The forces leave out the grid's response. Adding it, on a finer grid, moved 34 structures' free energies by 0.3 kJ/mol on average (0.4% of a typical barrier), and by at most 3.", "separate_reactants": {"about": "The zero of every level is the cluster alone at 1 mol/L, and the etchant together with its waters at 1 mol/L, each in the continuum. Its metal has taken up no more water there, so the other levels include any that it then binds.", "cluster": {"centre": "Zr6", "centre's_charge": 1.95, "centre's_neighbours": [{"atoms": "Zr6–O5", "group": "O(Zr), which leaves", "length_ang": 1.943, "bond_order": 0.98, "charge": -0.83, "hydrogen_bonds_accepted": 0}, {"atoms": "Zr6–O7", "group": "OH", "length_ang": 1.963, "bond_order": 0.93, "charge": -0.86, "hydrogen_bonds_accepted": 0, "angle_from_the_leaving_atom": 101}, {"atoms": "Zr6–F8", "group": "F", "length_ang": 1.972, "bond_order": 0.7, "charge": -0.57, "hydrogen_bonds_accepted": 0, "angle_from_the_leaving_atom": 111}, {"atoms": "Zr6–F9", "group": "F", "length_ang": 1.972, "bond_order": 0.7, "charge": -0.57, "hydrogen_bonds_accepted": 0, "angle_from_the_leaving_atom": 111}], "highest_filled_eV": -11.079, "lowest_empty_eV": 0.494}, "etchant_with_its_waters": {"molecules": "H₂O₂ + 3 H₂O", "highest_filled_eV": -10.452}}, "mechanism": "binding first: the metal takes a new group, beside its waters or in place of one, and the bond breaks afterwards", "lowest_path_found": [{"point": "the reactants' complex", "molecules": "Zr₂H₁₀O₈F₂ + H₂O₂", "free_energy_at_25_C_kJ_per_mol": {"ωB97M-V": -80.8, "PBE0-D3(BJ)": -63.7, "r²SCAN-D4": -81.4, "LC-ωPBE-D3(BJ)": -76.6, "ωB97M-V in C-PCM": -120.6}, "energy_without_thermal_terms_by_ωB97M-V_kJ_per_mol": -149.8, "centre": "Zr6", "centre's_charge": 1.8, "centre's_neighbours": [{"atoms": "Zr6–O5", "group": "O(Zr), which leaves", "length_ang": 1.951, "bond_order": 0.97, "charge": -0.81, "hydrogen_bonds_accepted": 0}, {"atoms": "Zr6–O7", "group": "OH", "length_ang": 2.097, "bond_order": 0.59, "charge": -0.84, "hydrogen_bonds_accepted": 2, "angle_from_the_leaving_atom": 95}, {"atoms": "Zr6–F8", "group": "F", "length_ang": 1.99, "bond_order": 0.68, "charge": -0.58, "hydrogen_bonds_accepted": 0, "angle_from_the_leaving_atom": 101}, {"atoms": "Zr6–F9", "group": "F", "length_ang": 2.007, "bond_order": 0.65, "charge": -0.59, "hydrogen_bonds_accepted": 0, "angle_from_the_leaving_atom": 105}, {"atoms": "Zr6–O12", "group": "OH₂", "length_ang": 2.358, "bond_order": 0.27, "charge": -0.71, "hydrogen_bonds_accepted": 0, "angle_from_the_leaving_atom": 169}, {"atoms": "Zr6–O14", "group": "OH₂", "length_ang": 2.281, "bond_order": 0.33, "charge": -0.73, "hydrogen_bonds_accepted": 0, "angle_from_the_leaving_atom": 88}]}, {"point": "saddle 1", "what": "Between the two ends of its descents, Zr6–O11 forms.", "unstable_mode_per_cm": "83i", "that_mode_mostly_changes": ["Zr6–O11"], "free_energy_at_25_C_kJ_per_mol": {"ωB97M-V": -63.7, "PBE0-D3(BJ)": -41.8, "r²SCAN-D4": -66.1, "LC-ωPBE-D3(BJ)": -55.9, "ωB97M-V in C-PCM": -107.3}, "energy_without_thermal_terms_by_ωB97M-V_kJ_per_mol": -141.4, "centre": "Zr6", "centre's_charge": 1.85, "centre's_neighbours": [{"atoms": "Zr6–O5", "group": "O(Zr), which leaves", "length_ang": 1.954, "bond_order": 0.94, "charge": -0.82, "hydrogen_bonds_accepted": 0}, {"atoms": "Zr6–F8", "group": "F", "length_ang": 1.988, "bond_order": 0.69, "charge": -0.58, "hydrogen_bonds_accepted": 0, "angle_from_the_leaving_atom": 103}, {"atoms": "Zr6–F9", "group": "F", "length_ang": 1.981, "bond_order": 0.7, "charge": -0.57, "hydrogen_bonds_accepted": 0, "angle_from_the_leaving_atom": 113}, {"atoms": "Zr6–O11", "group": "OH(O)", "length_ang": 2.966, "bond_order": 0.09, "charge": -0.43, "hydrogen_bonds_accepted": 0, "angle_from_the_leaving_atom": 71}, {"atoms": "Zr6–O12", "group": "OH₂", "length_ang": 2.319, "bond_order": 0.31, "charge": -0.74, "hydrogen_bonds_accepted": 0, "angle_from_the_leaving_atom": 83}, {"atoms": "Zr6–O14", "group": "OH", "length_ang": 2.04, "bond_order": 0.71, "charge": -0.86, "hydrogen_bonds_accepted": 1, "angle_from_the_leaving_atom": 123}]}, {"point": "intermediate 1", "what": "an intermediate with the bond whole, and a new group other than water on the metal", "molecules": "Zr₂H₁₂O₁₀F₂", "free_energy_at_25_C_kJ_per_mol": {"ωB97M-V": -91.4, "PBE0-D3(BJ)": -65.0, "r²SCAN-D4": -91.7, "LC-ωPBE-D3(BJ)": -84.0, "ωB97M-V in C-PCM": -140.5}, "energy_without_thermal_terms_by_ωB97M-V_kJ_per_mol": -158.2, "centre": "Zr6", "centre's_charge": 1.79, "centre's_neighbours": [{"atoms": "Zr6–O5", "group": "O(Zr), which leaves", "length_ang": 1.947, "bond_order": 0.99, "charge": -0.8, "hydrogen_bonds_accepted": 0}, {"atoms": "Zr6–O7", "group": "OH", "length_ang": 2.096, "bond_order": 0.59, "charge": -0.85, "hydrogen_bonds_accepted": 2, "angle_from_the_leaving_atom": 97}, {"atoms": "Zr6–F8", "group": "F", "length_ang": 1.982, "bond_order": 0.7, "charge": -0.57, "hydrogen_bonds_accepted": 0, "angle_from_the_leaving_atom": 103}, {"atoms": "Zr6–F9", "group": "F", "length_ang": 2.006, "bond_order": 0.65, "charge": -0.6, "hydrogen_bonds_accepted": 0, "angle_from_the_leaving_atom": 100}, {"atoms": "Zr6–O11", "group": "OH(O)", "length_ang": 2.354, "bond_order": 0.29, "charge": -0.41, "hydrogen_bonds_accepted": 0, "angle_from_the_leaving_atom": 87}, {"atoms": "Zr6–O12", "group": "OH₂", "length_ang": 2.358, "bond_order": 0.27, "charge": -0.71, "hydrogen_bonds_accepted": 0, "angle_from_the_leaving_atom": 166}]}, {"point": "saddle 2", "what": "Between the two ends of its descents, H20 moves from O11 to O13.", "unstable_mode_per_cm": "479i", "that_mode_mostly_changes": ["O13–H20", "O11–H20"], "free_energy_at_25_C_kJ_per_mol": {"ωB97M-V": -94.5, "PBE0-D3(BJ)": -69.8, "r²SCAN-D4": -97.9, "LC-ωPBE-D3(BJ)": -88.5, "ωB97M-V in C-PCM": -143.2}, "energy_without_thermal_terms_by_ωB97M-V_kJ_per_mol": -156.0, "note": "By ωB97M-V, with the thermal terms, it lies under a neighbouring minimum, and so is no barrier from that side.", "centre": "Zr6", "centre's_charge": 1.79, "centre's_neighbours": [{"atoms": "Zr6–O5", "group": "O(Zr), which leaves", "length_ang": 1.954, "bond_order": 0.97, "charge": -0.8, "hydrogen_bonds_accepted": 0}, {"atoms": "Zr6–O7", "group": "OH", "length_ang": 2.102, "bond_order": 0.58, "charge": -0.85, "hydrogen_bonds_accepted": 2, "angle_from_the_leaving_atom": 97}, {"atoms": "Zr6–F8", "group": "F", "length_ang": 1.99, "bond_order": 0.68, "charge": -0.58, "hydrogen_bonds_accepted": 0, "angle_from_the_leaving_atom": 103}, {"atoms": "Zr6–F9", "group": "F", "length_ang": 2.008, "bond_order": 0.65, "charge": -0.6, "hydrogen_bonds_accepted": 0, "angle_from_the_leaving_atom": 100}, {"atoms": "Zr6–O11", "group": "OH(O)", "length_ang": 2.289, "bond_order": 0.34, "charge": -0.45, "hydrogen_bonds_accepted": 0, "angle_from_the_leaving_atom": 88}, {"atoms": "Zr6–O12", "group": "OH₂", "length_ang": 2.372, "bond_order": 0.26, "charge": -0.71, "hydrogen_bonds_accepted": 0, "angle_from_the_leaving_atom": 168}], "other_changing_bonds": [{"atoms": "O11–H20", "length_ang": 1.17, "bond_order": 0.45}, {"atoms": "O13–H20", "length_ang": 1.247, "bond_order": 0.38}]}, {"point": "intermediate 2", "what": "an intermediate with the bond whole, and a new group other than water on the metal", "molecules": "Zr₂H₁₂O₁₀F₂", "free_energy_at_25_C_kJ_per_mol": {"ωB97M-V": -112.0, "PBE0-D3(BJ)": -81.9, "r²SCAN-D4": -114.2, "LC-ωPBE-D3(BJ)": -101.2, "ωB97M-V in C-PCM": -167.4}, "energy_without_thermal_terms_by_ωB97M-V_kJ_per_mol": -181.8, "centre": "Zr6", "centre's_charge": 1.74, "centre's_neighbours": [{"atoms": "Zr6–O5", "group": "O(Zr), which leaves", "length_ang": 2.013, "bond_order": 0.79, "charge": -0.84, "hydrogen_bonds_accepted": 0}, {"atoms": "Zr6–O3", "group": "OH₂", "length_ang": 2.341, "bond_order": 0.29, "charge": -0.7, "hydrogen_bonds_accepted": 0, "angle_from_the_leaving_atom": 89}, {"atoms": "Zr6–O7", "group": "OH₂", "length_ang": 2.301, "bond_order": 0.32, "charge": -0.74, "hydrogen_bonds_accepted": 0, "angle_from_the_leaving_atom": 82}, {"atoms": "Zr6–F8", "group": "F", "length_ang": 2.011, "bond_order": 0.64, "charge": -0.6, "hydrogen_bonds_accepted": 0, "angle_from_the_leaving_atom": 100}, {"atoms": "Zr6–F9", "group": "F", "length_ang": 2.033, "bond_order": 0.58, "charge": -0.63, "hydrogen_bonds_accepted": 0, "angle_from_the_leaving_atom": 161}, {"atoms": "Zr6–O10", "group": "OH(O)", "length_ang": 2.235, "bond_order": 0.35, "charge": -0.41, "hydrogen_bonds_accepted": 0, "angle_from_the_leaving_atom": 90}, {"atoms": "Zr6–O11", "group": "O(O)", "length_ang": 2.083, "bond_order": 0.61, "charge": -0.52, "hydrogen_bonds_accepted": 0, "angle_from_the_leaving_atom": 96}]}, {"point": "saddle 3", "what": "Between the two ends of its descents, Zr6–O10 goes from 2.26 to 2.06 Å, H21 moves from O10 to O12 and H26 moves from O12 to O5.", "unstable_mode_per_cm": "409i", "that_mode_mostly_changes": ["O5–H26", "O10–H21", "O12–H26"], "free_energy_at_25_C_kJ_per_mol": {"ωB97M-V": -56.9, "PBE0-D3(BJ)": -42.6, "r²SCAN-D4": -72.2, "LC-ωPBE-D3(BJ)": -52.4, "ωB97M-V in C-PCM": -88.8}, "energy_without_thermal_terms_by_ωB97M-V_kJ_per_mol": -122.3, "centre": "Zr6", "centre's_charge": 1.74, "centre's_neighbours": [{"atoms": "Zr6–O5", "group": "O(Zr), which leaves", "length_ang": 2.099, "bond_order": 0.59, "charge": -0.86, "hydrogen_bonds_accepted": 1}, {"atoms": "Zr6–O3", "group": "OH₂", "length_ang": 2.32, "bond_order": 0.3, "charge": -0.7, "hydrogen_bonds_accepted": 0, "angle_from_the_leaving_atom": 85}, {"atoms": "Zr6–O7", "group": "OH₂", "length_ang": 2.34, "bond_order": 0.3, "charge": -0.73, "hydrogen_bonds_accepted": 0, "angle_from_the_leaving_atom": 87}, {"atoms": "Zr6–F8", "group": "F", "length_ang": 2.014, "bond_order": 0.64, "charge": -0.6, "hydrogen_bonds_accepted": 0, "angle_from_the_leaving_atom": 165}, {"atoms": "Zr6–F9", "group": "F", "length_ang": 2.059, "bond_order": 0.53, "charge": -0.59, "hydrogen_bonds_accepted": 1, "angle_from_the_leaving_atom": 91}, {"atoms": "Zr6–O10", "group": "O(O)", "length_ang": 2.118, "bond_order": 0.53, "charge": -0.51, "hydrogen_bonds_accepted": 1, "angle_from_the_leaving_atom": 90}, {"atoms": "Zr6–O11", "group": "O(O)", "length_ang": 2.049, "bond_order": 0.69, "charge": -0.54, "hydrogen_bonds_accepted": 0, "angle_from_the_leaving_atom": 96}], "other_changing_bonds": [{"atoms": "O5–H26", "length_ang": 1.372, "bond_order": 0.27}, {"atoms": "O10–H21", "length_ang": 1.432, "bond_order": 0.25}, {"atoms": "O12–H21", "length_ang": 1.073, "bond_order": 0.58}, {"atoms": "O12–H26", "length_ang": 1.1, "bond_order": 0.54}]}, {"point": "intermediate 3", "what": "an intermediate with the bond whole, and a new group other than water on the metal", "molecules": "Zr₂H₁₂O₁₀F₂", "free_energy_at_25_C_kJ_per_mol": {"ωB97M-V": -127.4, "PBE0-D3(BJ)": -96.9, "r²SCAN-D4": -126.8, "LC-ωPBE-D3(BJ)": -118.9, "ωB97M-V in C-PCM": -173.0}, "energy_without_thermal_terms_by_ωB97M-V_kJ_per_mol": -189.8, "centre": "Zr6", "centre's_charge": 1.76, "centre's_neighbours": [{"atoms": "Zr6–O5", "group": "OH(Zr), which leaves", "length_ang": 2.178, "bond_order": 0.46, "charge": -0.83, "hydrogen_bonds_accepted": 0}, {"atoms": "Zr6–O7", "group": "OH₂", "length_ang": 2.3, "bond_order": 0.31, "charge": -0.74, "hydrogen_bonds_accepted": 0, "angle_from_the_leaving_atom": 83}, {"atoms": "Zr6–F8", "group": "F", "length_ang": 2.023, "bond_order": 0.61, "charge": -0.62, "hydrogen_bonds_accepted": 0, "angle_from_the_leaving_atom": 91}, {"atoms": "Zr6–F9", "group": "F", "length_ang": 2.003, "bond_order": 0.65, "charge": -0.6, "hydrogen_bonds_accepted": 0, "angle_from_the_leaving_atom": 163}, {"atoms": "Zr6–O10", "group": "O(O)", "length_ang": 2.074, "bond_order": 0.59, "charge": -0.52, "hydrogen_bonds_accepted": 1, "angle_from_the_leaving_atom": 92}, {"atoms": "Zr6–O11", "group": "O(O)", "length_ang": 2.045, "bond_order": 0.69, "charge": -0.55, "hydrogen_bonds_accepted": 0, "angle_from_the_leaving_atom": 96}, {"atoms": "Zr6–O12", "group": "OH₂", "length_ang": 2.372, "bond_order": 0.27, "charge": -0.71, "hydrogen_bonds_accepted": 0, "angle_from_the_leaving_atom": 82}]}, {"point": "saddle 4", "what": "Between the two ends of its descents, Zr6–O5 breaks.", "unstable_mode_per_cm": "112i", "that_mode_mostly_changes": ["O5–Zr6"], "free_energy_at_25_C_kJ_per_mol": {"ωB97M-V": -61.2, "PBE0-D3(BJ)": -37.6, "r²SCAN-D4": -69.2, "LC-ωPBE-D3(BJ)": -53.6, "ωB97M-V in C-PCM": -99.3}, "energy_without_thermal_terms_by_ωB97M-V_kJ_per_mol": -128.9, "centre": "Zr6", "centre's_charge": 1.79, "centre's_neighbours": [{"atoms": "Zr6–O5", "group": "OH(Zr), which leaves", "length_ang": 2.934, "bond_order": 0.09, "charge": -0.84, "hydrogen_bonds_accepted": 0}, {"atoms": "Zr6–O7", "group": "OH₂", "length_ang": 2.339, "bond_order": 0.28, "charge": -0.7, "hydrogen_bonds_accepted": 0, "angle_from_the_leaving_atom": 110}, {"atoms": "Zr6–F8", "group": "F", "length_ang": 2.018, "bond_order": 0.62, "charge": -0.61, "hydrogen_bonds_accepted": 0, "angle_from_the_leaving_atom": 80}, {"atoms": "Zr6–F9", "group": "F", "length_ang": 1.978, "bond_order": 0.71, "charge": -0.57, "hydrogen_bonds_accepted": 0, "angle_from_the_leaving_atom": 166}, {"atoms": "Zr6–O10", "group": "O(O)", "length_ang": 2.069, "bond_order": 0.6, "charge": -0.52, "hydrogen_bonds_accepted": 1, "angle_from_the_leaving_atom": 75}, {"atoms": "Zr6–O11", "group": "O(O)", "length_ang": 2.078, "bond_order": 0.6, "charge": -0.55, "hydrogen_bonds_accepted": 1, "angle_from_the_leaving_atom": 63}, {"atoms": "Zr6–O12", "group": "OH", "length_ang": 2.081, "bond_order": 0.63, "charge": -0.86, "hydrogen_bonds_accepted": 1, "angle_from_the_leaving_atom": 74}]}, {"point": "the products' complex", "molecules": "ZrH₉O₆⁺ + ZrH₃O₄F₂⁻", "free_energy_at_25_C_kJ_per_mol": {"ωB97M-V": -88.1, "PBE0-D3(BJ)": -70.6, "r²SCAN-D4": -95.9, "LC-ωPBE-D3(BJ)": -84.0, "ωB97M-V in C-PCM": -129.4}, "energy_without_thermal_terms_by_ωB97M-V_kJ_per_mol": -147.2, "centre": "Zr6", "centre's_charge": 1.83, "centre's_neighbours": [{"atoms": "Zr6–O5", "group": "OH(Zr), which leaves", "length_ang": 6.308, "bond_order": 0, "charge": -0.86, "hydrogen_bonds_accepted": 0}, {"atoms": "Zr6–O7", "group": "OH₂", "length_ang": 2.329, "bond_order": 0.29, "charge": -0.71, "hydrogen_bonds_accepted": 0}, {"atoms": "Zr6–F8", "group": "F", "length_ang": 2.016, "bond_order": 0.62, "charge": -0.61, "hydrogen_bonds_accepted": 0}, {"atoms": "Zr6–F9", "group": "F", "length_ang": 1.992, "bond_order": 0.67, "charge": -0.59, "hydrogen_bonds_accepted": 0}, {"atoms": "Zr6–O10", "group": "O(O)", "length_ang": 2.073, "bond_order": 0.58, "charge": -0.52, "hydrogen_bonds_accepted": 1}, {"atoms": "Zr6–O11", "group": "O(O)", "length_ang": 2.058, "bond_order": 0.62, "charge": -0.5, "hydrogen_bonds_accepted": 1}, {"atoms": "Zr6–O12", "group": "OH", "length_ang": 2.037, "bond_order": 0.72, "charge": -0.84, "hydrogen_bonds_accepted": 1}]}], "barrier": {"at_25_C_kJ_per_mol": {"ωB97M-V": 66.2, "PBE0-D3(BJ)": 59.2, "r²SCAN-D4": 57.5, "LC-ωPBE-D3(BJ)": 65.4, "ωB97M-V in C-PCM": 78.6}, "range_over_the_methods_kJ_per_mol": 21.1, "that_range_as_percent_of_ωB97M-V's_barrier": 32, "by_ωB97M-V_it_runs": "from intermediate 3 to saddle 4", "its_parts_by_ωB97M-V_kJ_per_mol": {"energy_in_a_vacuum": 114.6, "the_continuum": -53.7, "zero_point_energy": 1.5, "thermal_enthalpy": -3.9, "minus_T_times_entropy": 7.7}, "the_same_rise_by_the_structures'_B3LYP-D4_kJ_per_mol": 54.4}, "rates": [{"celsius": 25, "barrier_by_ωB97M-V_kJ_per_mol": 66.2, "log10_of_the_rate_per_second_with_1_mol_per_L_of_etchant": {"ωB97M-V": 1.2, "PBE0-D3(BJ)": 2.4, "r²SCAN-D4": 2.7, "LC-ωPBE-D3(BJ)": 1.3, "ωB97M-V in C-PCM": -1.0}}, {"celsius": 80, "barrier_by_ωB97M-V_kJ_per_mol": 67.4, "log10_of_the_rate_per_second_with_1_mol_per_L_of_etchant": {"ωB97M-V": 2.9, "PBE0-D3(BJ)": 3.9, "r²SCAN-D4": 4.2, "LC-ωPBE-D3(BJ)": 3.0, "ωB97M-V in C-PCM": 1.0}}], "another_path": {"mechanism": "binding first: the metal takes a new group, beside its waters or in place of one, and the bond breaks afterwards", "points": ["the reactants' complex", "saddle 1", "intermediate 1", "saddle 2", "intermediate 2", "saddle 3", "intermediate 3", {"point": "saddle 5", "what": "Between the two ends of its descents, H21 moves from O14 to O12 and H25 moves from O12 to O5.", "unstable_mode_per_cm": "665i", "that_mode_mostly_changes": ["O5–H25", "O12–H25"], "free_energy_at_25_C_kJ_per_mol": {"ωB97M-V": -49.8, "PBE0-D3(BJ)": -37.6, "r²SCAN-D4": -67.0, "LC-ωPBE-D3(BJ)": -49.6, "ωB97M-V in C-PCM": -79.6}, "energy_without_thermal_terms_by_ωB97M-V_kJ_per_mol": -110.0, "centre": "Zr6", "centre's_charge": 1.83, "centre's_neighbours": [{"atoms": "Zr6–O5", "group": "OH(Zr), which leaves", "length_ang": 2.285, "bond_order": 0.33, "charge": -0.77, "hydrogen_bonds_accepted": 1}, {"atoms": "Zr6–O7", "group": "OH", "length_ang": 2.092, "bond_order": 0.6, "charge": -0.87, "hydrogen_bonds_accepted": 1, "angle_from_the_leaving_atom": 79}, {"atoms": "Zr6–F8", "group": "F", "length_ang": 1.988, "bond_order": 0.69, "charge": -0.58, "hydrogen_bonds_accepted": 0, "angle_from_the_leaving_atom": 164}, {"atoms": "Zr6–F9", "group": "F", "length_ang": 2.017, "bond_order": 0.62, "charge": -0.61, "hydrogen_bonds_accepted": 0, "angle_from_the_leaving_atom": 82}, {"atoms": "Zr6–O10", "group": "O(O)", "length_ang": 2.042, "bond_order": 0.68, "charge": -0.56, "hydrogen_bonds_accepted": 0, "angle_from_the_leaving_atom": 92}, {"atoms": "Zr6–O11", "group": "O(O)", "length_ang": 2.081, "bond_order": 0.56, "charge": -0.52, "hydrogen_bonds_accepted": 1, "angle_from_the_leaving_atom": 93}], "other_changing_bonds": [{"atoms": "O5–H25", "length_ang": 1.257, "bond_order": 0.37}, {"atoms": "O12–H21", "length_ang": 1.03, "bond_order": 0.65}, {"atoms": "O12–H25", "length_ang": 1.176, "bond_order": 0.45}, {"atoms": "O14–H21", "length_ang": 1.554, "bond_order": 0.18}]}, {"point": "intermediate 4", "what": "an intermediate with the bond whole, and a new group other than water on the metal", "molecules": "Zr₂H₁₂O₁₀F₂", "free_energy_at_25_C_kJ_per_mol": {"ωB97M-V": -75.2, "PBE0-D3(BJ)": -50.8, "r²SCAN-D4": -83.5, "LC-ωPBE-D3(BJ)": -68.1, "ωB97M-V in C-PCM": -110.9}, "energy_without_thermal_terms_by_ωB97M-V_kJ_per_mol": -140.1, "centre": "Zr6", "centre's_charge": 1.76, "centre's_neighbours": [{"atoms": "Zr6–O5", "group": "OH₂(Zr), which leaves", "length_ang": 2.477, "bond_order": 0.2, "charge": -0.67, "hydrogen_bonds_accepted": 0}, {"atoms": "Zr6–O7", "group": "OH", "length_ang": 2.105, "bond_order": 0.61, "charge": -0.85, "hydrogen_bonds_accepted": 1, "angle_from_the_leaving_atom": 87}, {"atoms": "Zr6–F8", "group": "F", "length_ang": 2.037, "bond_order": 0.58, "charge": -0.63, "hydrogen_bonds_accepted": 0, "angle_from_the_leaving_atom": 75}, {"atoms": "Zr6–F9", "group": "F", "length_ang": 1.979, "bond_order": 0.71, "charge": -0.57, "hydrogen_bonds_accepted": 0, "angle_from_the_leaving_atom": 175}, {"atoms": "Zr6–O10", "group": "O(O)", "length_ang": 2.052, "bond_order": 0.67, "charge": -0.56, "hydrogen_bonds_accepted": 0, "angle_from_the_leaving_atom": 81}, {"atoms": "Zr6–O11", "group": "O(O)", "length_ang": 2.104, "bond_order": 0.54, "charge": -0.51, "hydrogen_bonds_accepted": 1, "angle_from_the_leaving_atom": 82}, {"atoms": "Zr6–O12", "group": "OH₂", "length_ang": 2.338, "bond_order": 0.29, "charge": -0.7, "hydrogen_bonds_accepted": 0, "angle_from_the_leaving_atom": 87}], "imaginary_modes_counted_as_real_per_cm": ["44i"]}, {"point": "saddle 6", "what": "Between the two ends of its descents, Zr6–O5 breaks.", "unstable_mode_per_cm": "104i", "that_mode_mostly_changes": ["O5–Zr6"], "free_energy_at_25_C_kJ_per_mol": {"ωB97M-V": -67.1, "PBE0-D3(BJ)": -46.2, "r²SCAN-D4": -75.7, "LC-ωPBE-D3(BJ)": -60.3, "ωB97M-V in C-PCM": -106.5}, "energy_without_thermal_terms_by_ωB97M-V_kJ_per_mol": -126.6, "centre": "Zr6", "centre's_charge": 1.8, "centre's_neighbours": [{"atoms": "Zr6–O5", "group": "OH₂(Zr), which leaves", "length_ang": 3.049, "bond_order": 0.06, "charge": -0.69, "hydrogen_bonds_accepted": 0}, {"atoms": "Zr6–O7", "group": "OH", "length_ang": 2.098, "bond_order": 0.61, "charge": -0.85, "hydrogen_bonds_accepted": 1, "angle_from_the_leaving_atom": 83}, {"atoms": "Zr6–F8", "group": "F", "length_ang": 2.028, "bond_order": 0.58, "charge": -0.61, "hydrogen_bonds_accepted": 1, "angle_from_the_leaving_atom": 59}, {"atoms": "Zr6–F9", "group": "F", "length_ang": 1.974, "bond_order": 0.71, "charge": -0.57, "hydrogen_bonds_accepted": 0, "angle_from_the_leaving_atom": 175}, {"atoms": "Zr6–O10", "group": "O(O)", "length_ang": 2.036, "bond_order": 0.7, "charge": -0.55, "hydrogen_bonds_accepted": 0, "angle_from_the_leaving_atom": 76}, {"atoms": "Zr6–O11", "group": "O(O)", "length_ang": 2.071, "bond_order": 0.6, "charge": -0.51, "hydrogen_bonds_accepted": 1, "angle_from_the_leaving_atom": 74}, {"atoms": "Zr6–O12", "group": "OH₂", "length_ang": 2.339, "bond_order": 0.29, "charge": -0.7, "hydrogen_bonds_accepted": 0, "angle_from_the_leaving_atom": 99}], "other_imaginary_modes_counted_as_real_per_cm": ["18i"]}, "the products' complex"], "barrier_at_25_C_kJ_per_mol": {"ωB97M-V": 77.6, "PBE0-D3(BJ)": 59.2, "r²SCAN-D4": 59.7, "LC-ωPBE-D3(BJ)": 69.3, "ωB97M-V in C-PCM": 94.6}}, "other_minima": [{"point": "intermediate 5", "what": "an intermediate with the bond whole, and a new group other than water on the metal", "molecules": "Zr₂H₁₂O₁₀F₂", "free_energy_at_25_C_kJ_per_mol": {"ωB97M-V": -119.4, "PBE0-D3(BJ)": -89.2, "r²SCAN-D4": -120.3, "LC-ωPBE-D3(BJ)": -112.4, "ωB97M-V in C-PCM": -174.2}, "energy_without_thermal_terms_by_ωB97M-V_kJ_per_mol": -177.6, "centre": "Zr6", "centre's_charge": 1.8, "centre's_neighbours": [{"atoms": "Zr6–O5", "group": "OH(Zr), which leaves", "length_ang": 2.139, "bond_order": 0.51, "charge": -0.83, "hydrogen_bonds_accepted": 0}, {"atoms": "Zr6–O7", "group": "OH₂", "length_ang": 2.261, "bond_order": 0.35, "charge": -0.75, "hydrogen_bonds_accepted": 0, "angle_from_the_leaving_atom": 81}, {"atoms": "Zr6–F8", "group": "F", "length_ang": 1.996, "bond_order": 0.67, "charge": -0.58, "hydrogen_bonds_accepted": 0, "angle_from_the_leaving_atom": 163}, {"atoms": "Zr6–F9", "group": "F", "length_ang": 2.001, "bond_order": 0.66, "charge": -0.59, "hydrogen_bonds_accepted": 0, "angle_from_the_leaving_atom": 96}, {"atoms": "Zr6–O10", "group": "O(O)", "length_ang": 2.064, "bond_order": 0.65, "charge": -0.51, "hydrogen_bonds_accepted": 0, "angle_from_the_leaving_atom": 94}, {"atoms": "Zr6–O11", "group": "OH(O)", "length_ang": 2.202, "bond_order": 0.38, "charge": -0.41, "hydrogen_bonds_accepted": 0, "angle_from_the_leaving_atom": 88}, {"atoms": "Zr6–O13", "group": "OH₂", "length_ang": 2.323, "bond_order": 0.31, "charge": -0.7, "hydrogen_bonds_accepted": 0, "angle_from_the_leaving_atom": 86}]}], "ways_into_side_wells": [{"from": "intermediate 2", "to": "intermediate 5", "point": "saddle 7", "what": "Between the two ends of its descents, H20 moves from O1 to O12 and H26 moves from O12 to O5.", "unstable_mode_per_cm": "712i", "that_mode_mostly_changes": ["O1–H20", "O5–H26", "O12–H20", "O12–H26"], "free_energy_at_25_C_kJ_per_mol": {"ωB97M-V": -55.3, "PBE0-D3(BJ)": -41.7, "r²SCAN-D4": -72.7, "LC-ωPBE-D3(BJ)": -53.1, "ωB97M-V in C-PCM": -106.0}, "energy_without_thermal_terms_by_ωB97M-V_kJ_per_mol": -116.4, "centre": "Zr6", "centre's_charge": 1.76, "centre's_neighbours": [{"atoms": "Zr6–O5", "group": "O(Zr), which leaves", "length_ang": 2.029, "bond_order": 0.73, "charge": -0.88, "hydrogen_bonds_accepted": 1}, {"atoms": "Zr6–O3", "group": "OH₂", "length_ang": 2.298, "bond_order": 0.32, "charge": -0.73, "hydrogen_bonds_accepted": 0, "angle_from_the_leaving_atom": 82}, {"atoms": "Zr6–O7", "group": "OH₂", "length_ang": 2.338, "bond_order": 0.3, "charge": -0.7, "hydrogen_bonds_accepted": 0, "angle_from_the_leaving_atom": 88}, {"atoms": "Zr6–F8", "group": "F", "length_ang": 2.028, "bond_order": 0.6, "charge": -0.62, "hydrogen_bonds_accepted": 0, "angle_from_the_leaving_atom": 161}, {"atoms": "Zr6–F9", "group": "F", "length_ang": 2.009, "bond_order": 0.64, "charge": -0.6, "hydrogen_bonds_accepted": 0, "angle_from_the_leaving_atom": 99}, {"atoms": "Zr6–O10", "group": "OH(O)", "length_ang": 2.232, "bond_order": 0.35, "charge": -0.41, "hydrogen_bonds_accepted": 0, "angle_from_the_leaving_atom": 90}, {"atoms": "Zr6–O11", "group": "O(O)", "length_ang": 2.079, "bond_order": 0.62, "charge": -0.52, "hydrogen_bonds_accepted": 0, "angle_from_the_leaving_atom": 97}], "other_changing_bonds": [{"atoms": "O1–H20", "length_ang": 1.332, "bond_order": 0.32}, {"atoms": "O5–H26", "length_ang": 1.359, "bond_order": 0.28}, {"atoms": "O12–H20", "length_ang": 1.113, "bond_order": 0.52}, {"atoms": "O12–H26", "length_ang": 1.105, "bond_order": 0.54}]}, {"from": "the reactants' complex", "to": "an intermediate with the bond whole, and a new group other than water on the metal", "point": "saddle 8", "what": "Between the two ends of its descents, Zr6–O11 forms.", "unstable_mode_per_cm": "60i", "that_mode_mostly_changes": ["Zr6–O11"], "free_energy_at_25_C_kJ_per_mol": {"ωB97M-V": -36.9, "PBE0-D3(BJ)": -26.4, "r²SCAN-D4": -38.3, "LC-ωPBE-D3(BJ)": -36.6, "ωB97M-V in C-PCM": -56.2}, "energy_without_thermal_terms_by_ωB97M-V_kJ_per_mol": -104.5, "centre": "Zr6", "centre's_charge": 1.9, "centre's_neighbours": [{"atoms": "Zr6–O5", "group": "OH(Zr), which leaves", "length_ang": 2.202, "bond_order": 0.42, "charge": -0.81, "hydrogen_bonds_accepted": 0}, {"atoms": "Zr6–O7", "group": "OH", "length_ang": 2.004, "bond_order": 0.8, "charge": -0.85, "hydrogen_bonds_accepted": 1, "angle_from_the_leaving_atom": 89}, {"atoms": "Zr6–F8", "group": "F", "length_ang": 1.968, "bond_order": 0.72, "charge": -0.56, "hydrogen_bonds_accepted": 0, "angle_from_the_leaving_atom": 89}, {"atoms": "Zr6–F9", "group": "F", "length_ang": 1.992, "bond_order": 0.69, "charge": -0.58, "hydrogen_bonds_accepted": 0, "angle_from_the_leaving_atom": 176}, {"atoms": "Zr6–O11", "group": "OH(O)", "length_ang": 3.333, "bond_order": 0.04, "charge": -0.45, "hydrogen_bonds_accepted": 0, "angle_from_the_leaving_atom": 93}, {"atoms": "Zr6–O12", "group": "OH", "length_ang": 2.044, "bond_order": 0.7, "charge": -0.84, "hydrogen_bonds_accepted": 1, "angle_from_the_leaving_atom": 85}]}, {"from": "intermediate 1", "to": "an intermediate with the bond whole, and a new group other than water on the metal", "point": "saddle 9", "what": "Between the two ends of its descents, H22 moves from O14 to O5.", "unstable_mode_per_cm": "1232i", "that_mode_mostly_changes": ["O14–H22", "O5–H22"], "free_energy_at_25_C_kJ_per_mol": {"ωB97M-V": -33.8, "PBE0-D3(BJ)": -14.1, "r²SCAN-D4": -38.8, "LC-ωPBE-D3(BJ)": -31.8, "ωB97M-V in C-PCM": -86.5}, "energy_without_thermal_terms_by_ωB97M-V_kJ_per_mol": -90.7, "centre": "Zr6", "centre's_charge": 1.82, "centre's_neighbours": [{"atoms": "Zr6–O5", "group": "OH(Zr), which leaves", "length_ang": 2.022, "bond_order": 0.74, "charge": -0.86, "hydrogen_bonds_accepted": 0}, {"atoms": "Zr6–O7", "group": "OH", "length_ang": 2.031, "bond_order": 0.76, "charge": -0.85, "hydrogen_bonds_accepted": 1, "angle_from_the_leaving_atom": 97}, {"atoms": "Zr6–F8", "group": "F", "length_ang": 2.017, "bond_order": 0.62, "charge": -0.61, "hydrogen_bonds_accepted": 0, "angle_from_the_leaving_atom": 159}, {"atoms": "Zr6–F9", "group": "F", "length_ang": 1.977, "bond_order": 0.71, "charge": -0.56, "hydrogen_bonds_accepted": 0, "angle_from_the_leaving_atom": 99}, {"atoms": "Zr6–O11", "group": "OH(O)", "length_ang": 2.387, "bond_order": 0.26, "charge": -0.4, "hydrogen_bonds_accepted": 0, "angle_from_the_leaving_atom": 86}, {"atoms": "Zr6–O12", "group": "OH₂", "length_ang": 2.256, "bond_order": 0.36, "charge": -0.72, "hydrogen_bonds_accepted": 0, "angle_from_the_leaving_atom": 81}], "other_changing_bonds": [{"atoms": "O5–H22", "length_ang": 1.183, "bond_order": 0.43}, {"atoms": "O14–H22", "length_ang": 1.256, "bond_order": 0.37}], "other_imaginary_modes_counted_as_real_per_cm": ["22i"]}], "net_reaction": {"about": "That bond's reaction with the neutral reagent, between separate molecules in the continuum with no explicit water, each at 1 mol/L but for water, which is pure. Against eight measured equilibria, ωB97M-V's net reactions are 28 kJ/mol (109%) too favourable for the four in which HF replaces a borate's OH, and 6 (47%) off on average for the rest.", "smiles": "OO + [OH][Zr]([OH])([OH])[O][Zr]([OH])([F])[F] >> O[O][Zr]([OH])([F])[F] + [OH][Zr]([OH])([OH])[OH]", "free_energy_at_25_C_kJ_per_mol": {"ωB97M-V": 2.7, "PBE0-D3(BJ)": 8.6, "r²SCAN-D4": 0.1, "LC-ωPBE-D3(BJ)": 6.3, "CCSD(T)": 5.5, "ωB97M-V in C-PCM": -8.3}, "energy_without_thermal_terms_by_ωB97M-V_kJ_per_mol": 22.3}, "other_saddles_or_held_points": {"about": "These are the structures' own B3LYP-D4 energies, with no thermal terms, above the reactants' complex. None is on the paths above.", "list": [{"between": ["intermediate 5", "an intermediate with the bond whole, and a new group other than water on the metal"], "is_a_saddle": true, "energy_kJ_per_mol": 14.3, "changing_bonds_ang": ["O–H 1.20", "O–H 1.21"]}, {"between": ["intermediate 2", "an intermediate with the bond whole, and a new group other than water on the metal"], "is_a_saddle": true, "energy_kJ_per_mol": 23.7, "changing_bonds_ang": ["O–H 1.43", "O–H 1.24", "O–H 1.18", "O–H 1.07"]}, {"between": ["intermediate 4", "an intermediate with the bond whole, and a new group other than water on the metal"], "is_a_saddle": true, "energy_kJ_per_mol": 38.6, "changing_bonds_ang": ["O–H 1.17", "O–H 1.24"]}, {"between": ["the products' complex", "intermediate 5"], "is_a_saddle": true, "energy_kJ_per_mol": 41.9, "changing_bonds_ang": ["O–Zr 3.13"]}, {"between": ["intermediate 5", "an intermediate with the bond whole, and a new group other than water on the metal"], "is_a_saddle": true, "energy_kJ_per_mol": 50.0, "changing_bonds_ang": ["O–H 1.29", "O–H 1.44", "O–H 1.07", "O–H 1.14"]}, {"between": ["intermediate 3", "an intermediate with the bond whole, and a new group other than water on the metal"], "is_a_saddle": true, "energy_kJ_per_mol": 58.7, "changing_bonds_ang": ["O–H 1.28", "O–H 1.15", "O–H 1.13", "O–H 1.30"]}]}, "starts_in_the_search": 7589, "series": ["M(OH)F₂–OM(OH)₃, in which what changes is the element M", "Zr(OH)F₂–OZr(OH)₃ with each etchant"], "structures_ang": {"the separate cluster": ["O 0.223 2.885 -0.393", "Zr -0.241 1.010 -0.826", "O 1.394 -0.092 -1.196", "O -1.429 1.074 -2.418", "O -1.069 0.024 0.686", "Zr -0.503 -1.478 1.780", "O 1.194 -1.950 0.912", "F -1.767 -2.981 1.608", "F -0.160 -0.904 3.635", "H 0.489 3.248 0.464", "H 2.247 0.237 -1.514", "H -1.834 0.324 -2.876", "H 1.455 -1.398 0.137"], "the reactants' complex": ["O 2.284 0.079 -3.113", "Zr 1.668 -0.906 -1.489", "O 1.057 -2.007 0.467", "O 2.327 -2.708 -2.085", "O -0.271 -0.475 -1.538", "Zr -1.855 -0.043 -0.483", "O -1.025 -0.655 1.344", "F -2.911 -1.715 -0.708", "F -3.047 0.967 -1.741", "O 0.884 0.870 2.439", "O 1.264 1.705 1.328", "O -3.494 0.759 1.011", "O 2.786 0.184 -0.144", "O -0.948 2.010 -0.080", "H 2.165 0.969 -3.469", "H 1.739 -2.137 1.144", "H 2.042 -3.547 -1.696", "H -1.573 -0.988 2.071", "H 0.143 0.313 2.057", "H 1.888 1.117 0.781", "H -3.247 0.927 1.934", "H -0.094 1.972 0.445", "H -4.068 1.496 0.746", "H 3.522 0.714 -0.486", "H -1.510 2.676 0.347", "H 0.272 -1.578 0.920"], "saddle 1": ["O -1.131 1.923 0.565", "Zr 0.816 1.278 0.188", "O 2.285 0.257 -0.856", "O -0.393 0.253 -1.570", "O 0.626 -0.197 1.512", "Zr -0.463 -1.804 1.736", "O 0.873 2.867 -1.570", "F 0.854 -3.159 2.353", "F -1.381 -1.881 3.489", "O 0.515 -2.361 -1.629", "O 1.425 -2.244 -0.509", "O -2.215 -0.336 1.344", "O 1.873 2.634 1.211", "O -1.286 -2.818 0.168", "H -2.876 -0.214 2.042", "H 2.488 0.377 -1.794", "H -1.351 0.207 -1.425", "H 0.293 2.709 -2.332", "H -0.312 -2.633 -1.121", "H 1.811 -1.323 -0.646", "H -1.685 2.388 -0.078", "H 0.758 3.803 -1.336", "H -1.898 0.586 1.066", "H 2.698 3.090 0.997", "H -0.099 -0.672 -1.753", "H -2.225 -2.732 -0.053"], "intermediate 1": ["O 1.643 0.682 -3.126", "Zr 1.193 -0.386 -1.476", "O 0.911 -1.647 0.505", "O 1.450 -2.182 -2.351", "O -0.795 -0.160 -1.407", "Zr -2.217 0.226 -0.133", "O -1.452 -0.923 1.445", "F -3.637 -1.053 -0.655", "F -2.982 1.881 -0.969", "O -0.492 1.359 2.335", "O -0.700 1.669 0.943", "O -3.562 1.045 1.621", "O 1.502 1.196 -0.119", "O 3.428 -0.754 -0.837", "H 1.647 1.648 -3.184", "H 1.592 -1.515 1.181", "H 1.882 -3.005 -2.089", "H -1.992 -1.496 2.007", "H -0.762 0.398 2.337", "H 0.262 1.523 0.517", "H -3.968 1.920 1.513", "H 3.969 -1.308 -1.422", "H -3.170 1.042 2.510", "H 2.238 1.278 0.503", "H 3.980 0.007 -0.595", "H 0.033 -1.446 0.948"], "saddle 2": ["O 1.665 0.850 -3.112", "Zr 1.175 -0.319 -1.550", "O 0.912 -1.645 0.380", "O 1.281 -2.068 -2.520", "O -0.783 0.046 -1.407", "Zr -2.127 0.433 -0.043", "O -1.374 -0.861 1.433", "F -3.628 -0.773 -0.544", "F -2.920 2.113 -0.804", "O -0.367 1.373 2.415", "O -0.561 1.715 1.025", "O -3.410 1.180 1.806", "O 1.535 1.164 -0.038", "O 3.430 -0.749 -1.046", "H 1.655 1.817 -3.140", "H 0.044 -1.442 0.846", "H 1.616 -2.954 -2.330", "H -1.921 -1.456 1.965", "H -0.643 0.416 2.396", "H 0.481 1.492 0.541", "H -3.889 2.019 1.703", "H 3.787 -0.514 -0.174", "H -2.905 1.266 2.633", "H 2.265 1.136 0.597", "H 3.768 -1.638 -1.243", "H 0.913 -2.600 0.214"], "intermediate 2": ["O 1.483 2.355 -0.738", "Zr 0.408 0.335 -1.236", "O 0.885 -0.301 3.459", "O 2.053 0.136 -2.395", "O 0.913 -0.596 0.417", "Zr -0.022 -1.700 1.816", "O -1.430 0.120 1.862", "F 1.530 -2.760 2.531", "F -1.347 -2.250 3.257", "O -1.463 -2.455 0.284", "O -0.345 -3.355 0.593", "O -0.399 1.489 -3.155", "O -0.740 -1.284 -1.844", "O -1.144 1.411 -0.369", "H 1.215 2.851 0.052", "H -0.108 1.192 -4.032", "H -1.352 1.658 -3.231", "H -2.360 -0.048 2.072", "H 1.844 -0.338 3.606", "H -1.227 -2.041 -0.640", "H 2.453 2.386 -0.767", "H -1.406 0.695 1.026", "H 2.533 0.777 -2.937", "H -1.321 -1.279 -2.618", "H 0.653 0.641 3.413", "H -1.308 2.362 -0.425"], "saddle 3": ["O -0.103 -0.139 2.662", "Zr -1.703 -0.205 0.944", "O 0.682 0.968 -2.501", "O -3.071 -0.277 -0.516", "O -0.078 -0.665 -0.108", "Zr 1.722 0.329 -0.528", "O 0.605 2.311 0.017", "F 3.118 1.679 -1.062", "F 2.185 0.423 1.476", "O 2.276 -1.241 -1.837", "O 2.915 -1.336 -0.506", "O 0.267 -2.640 -1.507", "O -1.713 1.820 1.233", "O -2.680 -1.429 2.209", "H -0.285 0.368 3.468", "H 0.349 0.253 -3.067", "H 1.133 2.975 0.486", "H -0.270 2.245 0.502", "H -0.047 1.605 -2.416", "H 0.802 0.119 2.353", "H 1.206 -2.191 -1.768", "H -2.265 -2.051 2.824", "H -3.014 0.009 -1.437", "H -2.444 2.353 0.886", "H 0.448 -3.444 -0.992", "H -0.036 -1.841 -0.815"], "intermediate 3": ["O -1.255 2.619 1.118", "Zr -0.526 1.493 -0.812", "O -2.034 2.416 -1.737", "O 0.114 0.221 -2.266", "O 0.543 0.336 0.686", "Zr 0.779 -1.774 1.170", "O 0.880 -1.993 -1.118", "F 1.645 -1.315 2.939", "F 1.373 -3.687 1.179", "O -1.231 -2.142 0.810", "O -0.950 -1.935 2.251", "O 3.024 -1.306 0.564", "O -2.168 0.065 -0.118", "O 0.891 2.891 -0.950", "H -1.037 2.202 1.967", "H 3.720 -1.478 1.217", "H 3.347 -1.666 -0.278", "H 0.361 -2.731 -1.473", "H -2.997 2.334 -1.719", "H -1.865 -0.837 0.249", "H -2.202 2.832 1.165", "H 1.030 3.729 -0.489", "H -0.336 0.101 -3.115", "H -2.900 -0.100 -0.732", "H 1.207 0.895 1.119", "H 0.585 -1.170 -1.626"], "saddle 4": ["O -1.159 1.804 -2.559", "Zr -1.460 1.130 -0.359", "O -1.509 2.964 0.402", "O -0.982 -0.874 -1.341", "O -1.276 0.073 1.328", "Zr 1.168 -1.485 1.789", "O 2.560 -1.335 -0.085", "F 0.587 -1.177 3.697", "F 2.536 -2.771 2.414", "O 0.154 -2.519 0.311", "O -0.613 -2.535 1.577", "O 1.769 0.504 1.687", "O -3.374 0.929 -0.861", "O 0.794 1.388 -0.534", "H -1.773 1.466 -3.232", "H 1.442 1.096 2.381", "H 3.402 -0.861 0.017", "H -0.533 -1.549 -0.730", "H -0.856 3.609 0.703", "H 1.242 0.905 -1.246", "H -0.277 1.800 -2.967", "H 1.244 1.088 0.333", "H -0.523 -0.900 -2.194", "H -3.857 0.292 -1.405", "H -1.471 -0.882 1.428", "H 2.768 -2.160 -0.552"], "the products' complex": ["O -0.110 2.319 3.096", "Zr -0.654 0.627 2.197", "O 1.234 0.413 0.976", "O 0.158 -0.650 3.496", "O -2.590 0.613 2.709", "Zr 0.483 -0.300 -2.723", "O 2.449 -1.514 -2.431", "F -1.331 -0.201 -3.596", "F 1.342 -0.216 -4.518", "O 1.430 1.102 -1.524", "O 0.071 1.548 -1.917", "O -0.150 -1.740 -1.427", "O -1.246 -1.126 0.849", "O -1.197 1.823 0.334", "H -0.201 3.254 2.869", "H 1.325 0.680 0.002", "H 0.241 -1.613 3.509", "H 2.705 -1.732 -1.519", "H -2.191 -1.316 0.751", "H -3.290 -0.008 2.466", "H 0.219 -2.633 -1.378", "H 1.739 -0.407 1.090", "H 3.253 -1.179 -2.862", "H -0.810 -1.353 -0.035", "H -0.733 1.704 -0.558", "H -2.145 1.905 0.147"], "saddle 5": ["O 3.392 0.884 -0.504", "Zr 1.506 0.363 -0.765", "O 1.816 -1.421 0.544", "O 1.644 -0.631 -2.462", "O -0.744 -0.410 -0.674", "Zr -1.886 -1.512 0.970", "O -1.418 0.278 1.946", "F -3.209 -2.023 2.363", "F -3.258 -1.712 -0.496", "O -0.900 -3.259 0.589", "O -0.191 -2.499 1.663", "O -1.747 1.735 -1.171", "O 0.780 1.261 1.168", "O 0.731 2.138 -1.527", "H 3.886 1.331 0.197", "H 1.029 -1.885 1.020", "H -2.081 2.152 -0.358", "H -1.552 0.350 2.902", "H 2.567 -1.412 1.157", "H -0.116 0.898 1.540", "H -0.813 2.128 -1.354", "H 0.978 2.393 -2.429", "H 1.090 -1.093 -3.104", "H 0.716 2.229 1.178", "H -1.375 0.652 -0.906", "H -0.845 -0.936 -1.486"], "intermediate 4": ["O 0.665 2.795 -1.128", "Zr 0.044 2.153 0.655", "O -0.713 0.601 2.080", "O 1.728 2.236 1.711", "O 1.017 0.009 -0.220", "Zr -0.203 -2.070 -0.792", "O -1.733 -0.831 -1.535", "F 0.791 -1.565 -2.497", "F -1.033 -3.779 -1.346", "O 0.061 -2.393 1.218", "O -1.193 -1.641 1.014", "O 1.854 -3.172 -0.642", "O -1.801 1.391 -0.359", "O -0.913 3.715 1.419", "H 0.314 2.627 -2.014", "H -0.935 -0.325 1.665", "H 2.267 -3.506 -1.454", "H -1.720 -0.689 -2.494", "H -0.167 0.439 2.866", "H -1.790 0.477 -0.862", "H 1.988 -3.853 0.037", "H -1.454 4.365 0.949", "H 2.318 1.593 2.126", "H -2.604 1.394 0.184", "H 1.696 -0.232 0.437", "H 1.515 0.259 -1.019"], "saddle 6": ["O 0.768 3.162 -1.095", "Zr 0.047 2.289 0.548", "O -0.598 0.686 2.030", "O 1.574 2.565 1.805", "O 1.137 0.369 -0.231", "Zr -0.268 -2.274 -0.810", "O -1.811 -1.003 -1.445", "F 0.894 -1.374 -2.206", "F -1.248 -3.907 -1.332", "O 0.306 -2.438 1.137", "O -0.955 -1.669 1.047", "O 1.603 -3.669 -0.950", "O -1.682 1.345 -0.516", "O -1.199 3.713 1.171", "H 1.361 2.825 -1.780", "H -0.728 -0.254 1.654", "H 1.878 -3.972 -1.832", "H -1.937 -0.953 -2.405", "H -0.060 0.594 2.831", "H -1.732 0.381 -0.901", "H 1.616 -4.457 -0.382", "H -1.359 4.071 2.055", "H 1.750 2.208 2.686", "H -2.563 1.555 -0.170", "H 1.922 0.077 0.260", "H 1.287 0.130 -1.166"], "intermediate 5": ["O 3.377 1.115 -0.869", "Zr 1.578 0.214 -0.857", "O 2.101 -1.263 0.509", "O 1.790 -0.782 -2.594", "O -0.486 -0.575 -0.578", "Zr -1.635 -1.234 1.102", "O -1.078 0.827 1.844", "F -2.631 -1.304 2.829", "F -2.822 -2.472 0.070", "O -0.475 -2.913 1.409", "O 0.251 -1.824 2.073", "O 0.585 1.729 -2.338", "O -3.323 0.143 0.298", "O 0.835 1.690 0.454", "H 3.751 1.755 -0.248", "H 1.081 -1.620 1.441", "H -0.277 1.247 1.334", "H -0.882 0.899 2.791", "H 2.989 -1.299 0.892", "H -3.797 -0.109 -0.511", "H 0.231 1.417 -3.186", "H 1.427 2.361 0.820", "H 1.521 -0.654 -3.513", "H -3.158 1.099 0.238", "H -0.068 2.349 -1.976", "H -0.885 -0.797 -1.433"], "saddle 7": ["O -1.806 -2.233 0.312", "Zr -1.733 -0.118 0.398", "O 1.389 1.615 1.180", "O -0.908 0.722 2.053", "O 0.171 -0.429 -0.403", "Zr 1.697 0.794 -0.944", "O 3.108 -0.495 0.402", "F 3.140 2.215 -0.840", "F 2.632 -0.418 -2.244", "O 0.233 2.371 -1.536", "O 0.784 1.577 -2.640", "O 0.290 -2.846 -0.688", "O -3.642 -0.096 0.952", "O -2.005 1.275 -1.104", "H -2.624 -2.746 0.376", "H 0.514 1.365 1.611", "H 3.316 -1.396 0.104", "H 2.885 -0.564 1.345", "H 1.517 2.566 1.315", "H -0.717 -2.790 -0.217", "H -0.728 2.000 -1.405", "H -2.822 1.791 -1.158", "H -1.439 1.173 2.727", "H -4.568 -0.328 1.075", "H 0.901 -3.256 -0.054", "H 0.413 -1.750 -0.618"], "saddle 8": ["O 0.763 0.996 -2.441", "Zr 1.307 -0.640 -0.953", "O 1.572 -2.287 0.164", "O 2.486 -1.228 -2.439", "O -0.805 -0.869 -0.913", "Zr -2.269 0.566 -0.108", "O -1.700 0.046 1.741", "F -3.716 -0.540 -0.854", "F -3.490 1.965 0.611", "O -0.079 1.938 2.605", "O 0.111 2.448 1.269", "O -1.412 1.894 -1.404", "O 1.979 0.756 0.306", "O -0.181 -2.169 2.268", "H 0.652 0.746 -3.372", "H 1.692 -3.211 -0.099", "H 2.990 -2.055 -2.437", "H -1.169 -0.772 1.919", "H -0.738 1.203 2.428", "H 0.827 1.856 0.907", "H -1.315 2.827 -1.160", "H 0.332 -2.026 3.078", "H -0.106 1.430 -2.137", "H 2.859 1.161 0.280", "H -1.080 -1.795 -0.805", "H 0.493 -2.240 1.546"], "saddle 9": ["O 1.504 0.432 -2.843", "Zr 0.871 -0.999 -1.092", "O 2.496 -0.147 -0.172", "O 0.236 -2.064 0.518", "O -0.397 0.650 -0.500", "Zr -0.875 1.633 1.202", "O -2.815 1.043 1.305", "F -0.691 2.314 3.091", "F -1.116 3.444 0.447", "O -1.996 -1.040 2.677", "O -0.724 -0.493 2.277", "O 1.362 1.518 1.475", "O 1.482 -2.450 -2.281", "O -1.116 -0.825 -2.151", "H 1.350 1.380 -2.697", "H 0.354 -3.006 0.704", "H 1.894 0.890 0.884", "H -3.515 1.592 1.689", "H -2.604 -0.395 2.217", "H -0.354 -1.190 1.616", "H 1.138 0.237 -3.721", "H -1.072 0.090 -1.292", "H 1.771 1.532 2.354", "H 1.352 -2.899 -3.126", "H -1.762 -1.509 -1.920", "H 3.225 0.264 -0.658"]}, "run_times": ["search by a learned potential (OrbMol-v2) plus a model of solvation (26 atoms): 691 s on 32 vCPUs (AMD EPYC).", "convergence of saddles, with the descents to their ends, by B3LYP-D4 in C-PCM water, in PySCF, 35 runs (26 atoms): 282 to 1,802 s each on 16 vCPUs (AMD EPYC, Intel Xeon).", "relaxation of the lowest candidates by B3LYP-D4 in C-PCM water, in PySCF, 14 runs (26 atoms): 466 to 1,441 s each on 16 vCPUs (AMD EPYC, Intel Xeon).", "search by a learned potential (OrbMol-v2) plus a model of solvation, 5 runs (13 to 26 atoms): 117 to 2,702 s each on 16 vCPUs (AMD EPYC, Intel Xeon).", "vibrations by B3LYP-D4 in C-PCM water, in PySCF, 23 runs (26 atoms): 606 to 1,175 s each on 32 vCPUs (AMD EPYC, Intel Xeon).", "def2-TZVPD single points in PySCF, in four functionals in SMD water, and in ωB97M-V also in C-PCM and a vacuum, 35 runs (26 atoms): 685 to 1,820 s each on 8 vCPUs (AMD EPYC, Intel Xeon).", "relaxation of the lowest candidates by B3LYP-D4 in C-PCM water, in PySCF (13 atoms): 307 s on 8 vCPUs (AMD EPYC).", "vibrations by B3LYP-D4 in C-PCM water, in PySCF (13 atoms): 209 s on 16 vCPUs (AMD EPYC).", "relaxation of the lowest candidates by B3LYP-D4 in C-PCM water, in PySCF, 4 runs (4 to 13 atoms): 19 to 190 s each on 4 vCPUs (AMD EPYC, Intel Xeon).", "vibrations by B3LYP-D4 in C-PCM water, in PySCF, 4 runs (4 to 13 atoms): 13 to 184 s each on 4 vCPUs (AMD EPYC, Intel Xeon).", "search by a learned potential (OrbMol-v2) plus a model of solvation, 3 runs (4 to 9 atoms): 60 to 228 s each on 4 vCPUs (AMD EPYC).", "def2-TZVPD single points in PySCF, in four functionals in SMD water, and in ωB97M-V also in C-PCM and a vacuum, 5 runs (4 to 13 atoms): 22 to 458 s each on 4 vCPUs (AMD EPYC, Intel Xeon)."]}